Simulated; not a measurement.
{"material": "amorphous Hf₆₄Sr₃₆ oxide", "family": "amorphous high-κ oxides", "design": {"base": "Hf", "second": "Sr", "second_percent": 36, "third": null, "third_percent": 0, "fourth": null, "fourth_percent": 0, "nitrogen": 0}, "nominal_atomic_percent": {"Hf": 24.24, "O": 62.12, "Sr": 13.64}, "method": "One cell of this glass, which learned potentials quenched from the melt and DFT then relaxed. One cell's values scatter about the glass's. Springs kept the hot anions from pairing. So fast a quench leaves more disorder than a real glass has, and the composition may really crystallise or unmix. VASP then calculated the cells in r²SCAN+rVV10 at one k-point, without spin. A cell counts as relaxed if no force is over 0.15 eV/Å. A learned potential proposes how the ions follow a strain or a field, and directions in which it slides are pinned. That can leave one cell's modulus a fifth too high. The moduli are Voigt's averages, an upper bound. Neighbours are counted within 1.32 times the cation's usual distance to its three nearest anions, and their means are over the cations. The mean bond length averages each kind of bond's median. The formation energy is from the elements' crystals and molecules, whose runs had their own cutoff and k-meshes, with no correction. The electrons' responses are plain r²SCAN's. The spectrum is of independent electrons on a finer mesh, with the empty bands raised by HSE06's shift. Tauc's line is fitted where α is 30,000 to 200,000 per cm, and no gap is given where it ends well below the cells' lowest transitions. The index is at 633 nm, from ε∞ in a finite field, with that spectrum's dispersion.", "check_against_measurements": {"summary": "Against measurements on dense films and bulk glasses of oxides and oxynitrides, this method's mean error, and its root-mean-square error in a change, were: density 1% low and 5% (45 cases); Young's modulus 18% low and 21% (29 cases); index 1% high and 3% (34 cases); dielectric constant κ 3% low and 37% (76 cases); Tauc gap 13% low and 23% (31 cases, and 1 with no value). Over amorphous materials of all sorts, they were 1% high and 2% for 50 bond lengths, and 1% high and 13% for 53 coordination numbers. No formation energy or thermal conductivity was compared.", "properties": {"density": {"bar": "met", "least_change_taken_as_resolved": "12%"}, "Young's modulus": {"bar": "missed, with an error in a change of 21% (23% among films), against a bar of 11% and 64% for predicting no change", "least_change_taken_as_resolved": "26%"}, "refractive index": {"bar": "missed, with an error in a change of 4.1% among films, against a bar of 3.5% and 19% for predicting no change", "least_change_taken_as_resolved": "7%"}, "dielectric constant κ": {"bar": "missed, with an error in a change of 37% (45% among films), against a bar of 15% and 90% for predicting no change", "least_change_taken_as_resolved": "57%"}, "Tauc gap": {"bar": "missed, with an error in a change of 23%, against a bar of 9% and 39% for predicting no change", "least_change_taken_as_resolved": "26%"}, "mean bond length": {"bar": "missed, with an error in a change of 2.7% among films, against a bar of 2% and 22% for predicting no change", "least_change_taken_as_resolved": "4%"}, "mean coordination number": {"bar": "missed, with an error in a change of 13% (15% among films), against a bar of 10% and 69% for predicting no change", "least_change_taken_as_resolved": "17%"}}}, "atoms_in_the_cell": {"Hf": 24, "O": 61, "Sr": 13}, "density_g_per_cm3": 7.572, "youngs_modulus_gpa": 99.954, "mean_coordination": 6.27, "mean_bond_length_angstrom": 2.269, "formation_energy_ev_per_atom": -3.618, "bulk_modulus_gpa": 90.541, "shear_modulus_gpa": 37.976, "failures": [], "structure_from_the_learned_potential": {"cubic_cell_side_angstrom": 11.233, "positions_angstrom": {"Hf": [[1.475, 2.286, 5.984], [4.417, 1.079, 3.477], [5.007, 4.926, 4.785], [10.531, 11.201, 6.289], [5.705, 1.797, 10.696], [9.681, 9.17, 8.909], [6.204, 4.076, 7.85], [2.851, 3.247, 9.582], [2.896, 3.772, 2.507], [2.166, 10.045, 8.578], [4.53, 1.377, 7.037], [2.934, 6.912, 3.126], [1.636, 7.995, 11.161], [6.252, 7.649, 2.826], [0.594, 5.015, 0.174], [0.908, 5.176, 4.818], [11.195, 1.562, 9.588], [8.473, 5.41, 3.478], [7.39, 2.068, 5.423], [10.691, 10.379, 0.383], [6.63, 7.209, 7.864], [6.8, 2.861, 2.269], [9.025, 3.532, 0.202], [0.498, 8.138, 6.395]], "O": [[9.179, 9.149, 11.156], [5.458, 1.423, 1.46], [0.834, 3.533, 9.685], [0.021, 1.486, 7.449], [6.088, 7.603, 0.853], [0.375, 9.951, 7.522], [1.657, 3.294, 4.161], [1.977, 6.227, 10.182], [9.984, 11.151, 9.702], [4.826, 3.28, 3.424], [10.233, 7.636, 7.697], [6.464, 8.394, 6.343], [0.387, 9.083, 9.949], [3.048, 9.326, 10.231], [5.472, 5.646, 6.72], [8.329, 7.241, 2.636], [7.79, 8.314, 9.101], [3.461, 1.377, 5.312], [7.844, 3.506, 4.021], [2.834, 1.711, 2.391], [6.652, 5.949, 4.135], [1.71, 0.567, 9.408], [4.248, 5.416, 2.499], [0.92, 6.181, 6.574], [0.183, 3.781, 6.101], [0.624, 0.788, 4.938], [5.487, 3.219, 6.016], [3.758, 1.786, 10.471], [2.405, 8.522, 7.095], [5.725, 2.171, 8.607], [7.498, 5.439, 8.526], [6.664, 9.452, 3.246], [10.736, 3.681, 1.279], [7.999, 4.703, 1.685], [6.239, 0.555, 6.296], [3.099, 5.415, 5.007], [8.454, 1.979, 1.586], [0.152, 6.872, 0.825], [9.984, 10.632, 2.235], [0.223, 1.051, 0.37], [6.649, 0.116, 10.471], [9.002, 0.92, 5.285], [9.924, 5.146, 10.513], [3.823, 10.883, 7.713], [2.56, 4.011, 0.479], [2.834, 2.637, 7.591], [1.076, 9.549, 1.294], [7.877, 3.096, 7.115], [4.374, 4.454, 9.16], [10.284, 5.784, 4.204], [5.031, 7.37, 8.935], [10.642, 9.412, 5.122], [1.427, 7.74, 4.304], [6.772, 3.359, 0.047], [4.57, 7.582, 4.021], [3.082, 7.655, 1.32], [6.545, 1.273, 3.668], [1.565, 5.365, 2.706], [8.987, 10.338, 7.381], [9.366, 2.558, 9.75], [3.806, 10.482, 3.48]], "Sr": [[10.569, 8.043, 2.854], [7.608, 10.85, 1.581], [1.464, 10.244, 3.61], [4.429, 5.929, 11.224], [4.413, 9.347, 5.669], [10.048, 4.878, 7.98], [2.596, 0.205, 0.522], [5.535, 9.203, 10.296], [3.145, 6.249, 7.722], [7.976, 0.936, 8.528], [10.614, 1.769, 2.824], [8.376, 6.93, 0.038], [7.902, 9.822, 5.235]]}}, "structure_relaxed_by_dft": {"cubic_cell_side_angstrom": 11.196, "positions_angstrom": {"Hf": [[1.472, 2.27, 5.968], [4.427, 1.054, 3.456], [4.982, 4.94, 4.754], [10.494, 11.159, 6.265], [5.699, 1.789, 10.653], [9.636, 9.144, 8.888], [6.163, 4.073, 7.819], [2.83, 3.221, 9.57], [2.888, 3.736, 2.504], [2.156, 10.011, 8.564], [4.516, 1.37, 7.01], [2.917, 6.88, 3.123], [1.632, 7.974, 11.134], [6.235, 7.607, 2.822], [0.591, 5.005, 0.199], [0.892, 5.146, 4.798], [11.15, 1.571, 9.551], [8.464, 5.39, 3.45], [7.367, 2.085, 5.399], [10.655, 10.366, 0.382], [6.597, 7.189, 7.836], [6.767, 2.864, 2.25], [8.987, 3.528, 0.205], [0.495, 8.107, 6.376]], "O": [[9.162, 9.111, 11.115], [5.44, 1.402, 1.451], [0.817, 3.53, 9.654], [0.021, 1.487, 7.429], [6.064, 7.573, 0.85], [0.385, 9.928, 7.486], [1.639, 3.265, 4.137], [1.979, 6.203, 10.165], [9.942, 11.123, 9.669], [4.815, 3.254, 3.407], [10.201, 7.615, 7.688], [6.463, 8.373, 6.308], [0.408, 9.085, 9.91], [3.044, 9.304, 10.222], [5.439, 5.651, 6.688], [8.297, 7.225, 2.611], [7.741, 8.3, 9.077], [3.451, 1.33, 5.287], [7.855, 3.488, 3.979], [2.831, 1.683, 2.389], [6.658, 5.913, 4.123], [1.716, 0.593, 9.371], [4.248, 5.387, 2.493], [0.92, 6.151, 6.549], [0.157, 3.753, 6.064], [0.63, 0.773, 4.923], [5.466, 3.219, 5.986], [3.759, 1.761, 10.432], [2.402, 8.484, 7.092], [5.721, 2.161, 8.573], [7.457, 5.431, 8.519], [6.615, 9.421, 3.231], [10.687, 3.68, 1.307], [7.961, 4.696, 1.661], [6.236, 0.561, 6.276], [3.055, 5.372, 4.965], [8.42, 1.969, 1.559], [0.141, 6.869, 0.83], [9.937, 10.606, 2.238], [0.236, 1.067, 0.368], [6.654, 0.117, 10.428], [8.985, 0.944, 5.261], [9.902, 5.131, 10.491], [3.817, 10.843, 7.7], [2.558, 3.971, 0.472], [2.835, 2.63, 7.558], [1.067, 9.521, 1.304], [7.861, 3.119, 7.083], [4.365, 4.42, 9.128], [10.254, 5.803, 4.188], [4.995, 7.349, 8.908], [10.589, 9.378, 5.105], [1.433, 7.733, 4.295], [6.728, 3.374, 0.053], [4.573, 7.475, 4.06], [3.083, 7.632, 1.324], [6.537, 1.263, 3.65], [1.556, 5.343, 2.669], [8.949, 10.301, 7.352], [9.32, 2.565, 9.695], [3.824, 10.409, 3.446]], "Sr": [[10.516, 8.056, 2.842], [7.578, 10.806, 1.567], [1.491, 10.22, 3.603], [4.43, 5.905, 11.177], [4.398, 9.297, 5.661], [9.979, 4.773, 7.973], [2.602, 0.194, 0.527], [5.512, 9.184, 10.264], [3.115, 6.214, 7.71], [7.947, 0.933, 8.476], [10.537, 1.776, 2.863], [8.336, 6.906, 0.015], [7.864, 9.833, 5.194]]}}, "run_times": ["melt and quench on the learned potential PET-MAD-S 1.6 (with VASP's single points, to correct its pressure), 6 runs (98 to 100 atoms): 5,362 to 25,077 s each on 4 vCPUs (AMD EPYC).", "r²SCAN+rVV10 relaxation in VASP, 6 runs (98 to 100 atoms): 367 to 4,368 s each on 16 vCPUs (AMD EPYC, Intel Xeon).", "r²SCAN response to a field in VASP, 4 runs (98 to 100 atoms): 1,172 to 2,372 s each on 16 vCPUs (AMD EPYC, Intel Xeon).", "r²SCAN+rVV10 force constants in VASP, 4 runs (98 to 100 atoms): 649 to 926 s each on 16 vCPUs (AMD EPYC, Intel Xeon).", "r²SCAN+rVV10 elastic constants in VASP, 5 runs (98 to 100 atoms): 997 to 2,417 s each on 16 vCPUs (AMD EPYC, Intel Xeon).", "HSE06 levels in VASP, 4 runs (98 to 100 atoms): 327 to 463 s each on 16 vCPUs (AMD EPYC).", "r²SCAN optical spectrum in VASP, 4 runs (98 to 100 atoms): 571 to 1,067 s each on 16 vCPUs (AMD EPYC, Intel Xeon).", "r²SCAN+rVV10 elastic constants in VASP, with no result: 1,559 s on 16 vCPUs (AMD EPYC)."]}